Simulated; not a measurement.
{"material": "amorphous SiO₂/largely crystalline HfO₂ with an oxide layer of 75% Ti and 25% Te", "family": "dipole layers between amorphous silica and largely crystalline hafnia", "design": {"dopant": "Ti", "codopant": "Te", "share": 25}, "added_cations_1e14_per_cm2": {"Te": 1.81, "Ti": 5.44}, "method": "Learned potentials made this structure. NEP89 quenched the two films, and PET-MAD relaxed them, and then, with every mass set to 25 u, melted the middle of the stack at 5000 K, held it at 3200 K for 4.5 ps, cooled it to 1400 K in 9 ps and then to 100 K, and relaxed it. r²SCAN at 500 eV (PAW, Γ point, dipole correction) then relaxed it for up to 12 steps, towards 0.12 eV/Å. Atoms tagged 0 stayed where the potentials put them, and those tagged 2 moved as one body. The undoped stacks' and crystalline oxides' values were calculated beforehand in the DFT code, with the same PAW files. A threshold shift is the vacuum step of a blank, which is the same stack with a layer of HfO₂, less this stack's.", "check_against_measurements": "This method missed its check: for six elements, differences between mean shifts were 0.32 V off, where 0.25 was allowed and predicting no change gives 0.44. That supports a large change's direction, and not its size. The other quantities are unchecked. No measured shift was compared for Te. Measured with Ti alone, in other stacks: about +0.25 V for 1 nm of its oxide (Maeng et al., Applied Physics Letters 96, 082905, 2010).", "limits": "There is no silicon channel, gate metal or fixed charge, and the layer was put at the interface by hand. The potentials have no explicit long-range electrostatics. PET-MAD's energies favour large dipoles more than r²SCAN's do, so it probably exaggerates differences between layers. The slab's free faces can set its gap. The melt's height is fixed by an assumed volume for each oxide, which the added thickness mostly repeats.", "note": "This is one small glass. Its step scatters from glass to glass by 0.6 to 1.2 V, depending on the layer, so only the mean of many is a prediction. A state's shares are as the DFT code divides it among the atoms, and another division would give other shares.", "zero_of_the_shifts": "The blank only adds HfO₂ to HfO₂, which should shift nothing, yet its vacuum step lies 0.26 ± 0.05 V from that of the stack with no layer, for an unknown cause. So the zero of these shifts is unsure by about that much, and those from the blank were mostly more negative than the measured ones.", "threshold_shift_of_all_cells_V": {"mean": -0.373, "standard_error": 0.063, "cells": 126, "mean_from_the_stack_with_no_layer": -0.104}, "r2SCAN": {"vacuum_step_hafnia_less_silica_eV": -1.403, "slab_gap_eV": 3.039, "highest_filled_state_shares": {"Si": 0.0, "O": 0.94, "Hf": 0.06, "Ti": 0.0, "Te": 0.0}, "lowest_empty_state_shares": {"Si": 0.0, "O": 0.21, "Hf": 0.01, "Ti": 0.77, "Te": 0.01}, "threshold_shift_V": -0.679, "largest_force_left_eV_per_angstrom": 0.098, "dopants": {"Te": {"effective_coordination_number": 3.21, "oxygen_bond_angstrom": 1.924, "share_of_its_oxygens_on_Si": 0.14, "share_of_its_oxygens_on_Hf": 0.71}, "Ti": {"effective_coordination_number": 4.47, "oxygen_bond_angstrom": 1.876, "share_of_its_oxygens_on_Si": 0.28, "share_of_its_oxygens_on_Hf": 0.52}}, "Si_O_Si_bridges": 44, "oxygens_on_one_Si": 8, "O_O_bonds": 0}, "structure_from_the_learned_potentials": {"cell_angstrom": [10.5, 10.5, 29.0], "elements": "Si Si Si O O Si O Si O O O O O Si O Si O Si O O O Si O O Si O O O O O Si Si Si O Si Si O Si O O O O Si O Si O O O O O Si Si O O O Si Si O O O Si O O Si O O O O O O O O Hf O O O Hf O O O O O O O O O O O Hf Hf O O O O Hf O Hf Hf Hf Hf Hf O O O O Hf O Hf O Hf Hf O O O O Hf O O Hf O Hf Hf Hf O O Hf Hf O Hf Hf O O O O Hf O O O O O O O O O O O O Ti O Te O O O Ti Ti O O O O O Ti O O O Ti O Ti Te", "tags": "100000100111101010100010000011111100110000011010001111111110111101101000122212212212222111111221112121211212122211211122211221112212212111221221111111111111111111111111", "positions_angstrom": [[4.421, 5.917, 11.781], [4.351, 6.326, 8.723], [2.448, 8.462, 7.875], [2.838, 4.144, 6.034], [7.627, 9.33, 5.177], [5.653, 1.527, 7.624], [5.052, 0.857, 8.958], [7.677, 0.293, 5.871], [6.146, 0.677, 6.305], [0.708, 4.657, 12.416], [7.024, 7.734, 11.803], [3.943, 6.357, 10.288], [4.3, 7.144, 12.835], [7.079, 5.138, 5.977], [7.379, 10.056, 10.833], [1.261, 4.443, 6.284], [2.024, 4.287, 10.178], [0.442, 7.311, 6.225], [5.027, 9.115, 10.329], [1.574, 8.473, 6.491], [0.241, 3.421, 5.483], [9.214, 2.897, 5.8], [8.672, 5.613, 12.125], [8.537, 1.519, 5.14], [8.112, 7.9, 5.807], [5.745, 7.101, 8.565], [7.882, 7.853, 7.428], [10.353, 6.924, 7.676], [9.903, 4.013, 10.214], [9.462, 0.691, 13.955], [0.038, 7.641, 9.137], [8.926, 10.069, 10.346], [7.371, 6.223, 11.368], [0.363, 6.298, 9.972], [7.291, 6.694, 8.417], [4.309, 4.074, 6.713], [5.556, 9.465, 12.886], [6.207, 9.123, 11.459], [3.362, 9.729, 8.222], [4.557, 2.524, 7.025], [8.149, 4.062, 5.415], [8.451, 0.153, 7.289], [8.473, 1.536, 8.157], [9.363, 8.662, 9.609], [4.097, 10.248, 9.614], [7.405, 5.312, 7.569], [1.396, 8.51, 9.111], [3.285, 7.091, 7.789], [7.002, 2.208, 8.227], [9.685, 7.836, 5.372], [3.64, 1.454, 14.954], [9.708, 4.36, 11.813], [7.904, 6.328, 9.837], [3.464, 4.705, 12.3], [10.325, 8.747, 13.814], [10.424, 10.232, 13.097], [2.664, 0.985, 12.243], [9.1, 0.967, 9.538], [0.395, 0.986, 16.606], [4.376, 4.826, 8.147], [2.087, 4.033, 11.775], [5.988, 5.402, 11.61], [2.041, 2.442, 11.978], [0.661, 4.759, 9.455], [0.984, 4.418, 7.904], [3.165, 0.352, 10.818], [3.839, 1.195, 13.354], [9.368, 2.627, 7.397], [9.044, 3.1, 12.554], [7.318, 6.586, 5.242], [1.026, 5.926, 5.647], [5.529, 4.662, 5.787], [1.562, 9.837, 19.865], [3.916, 6.389, 22.037], [6.403, 1.143, 23.796], [3.916, 9.889, 22.039], [6.683, 3.056, 19.68], [6.445, 6.39, 21.839], [1.198, 6.385, 21.86], [5.463, 4.683, 20.186], [6.402, 4.641, 23.794], [3.603, 1.136, 23.857], [5.298, 1.043, 20.144], [8.843, 8.137, 23.86], [1.157, 4.636, 23.817], [6.403, 8.146, 23.789], [9.172, 2.882, 22.045], [7.851, 1.294, 19.617], [6.753, 9.93, 19.798], [4.131, 8.156, 18.419], [10.199, 3.113, 15.189], [0.094, 4.699, 20.138], [5.298, 8.248, 20.118], [6.445, 9.896, 21.835], [2.454, 6.387, 23.44], [6.005, 6.552, 14.719], [1.662, 6.267, 19.753], [9.41, 4.7, 18.442], [10.29, 1.134, 22.34], [9.525, 0.941, 18.376], [7.696, 9.888, 23.424], [2.68, 8.104, 19.943], [1.199, 9.888, 21.859], [0.849, 4.51, 16.996], [2.839, 6.624, 17.92], [2.454, 2.885, 23.44], [8.738, 8.538, 16.331], [10.287, 4.634, 22.342], [8.229, 6.376, 18.2], [7.695, 6.387, 23.427], [2.454, 9.887, 23.44], [9.172, 9.885, 22.043], [0.094, 8.152, 20.266], [2.665, 1.139, 20.019], [6.447, 2.886, 21.837], [1.501, 2.908, 19.711], [0.247, 6.53, 18.233], [5.637, 9.888, 17.977], [7.695, 2.884, 23.426], [3.603, 8.137, 23.856], [5.034, 4.639, 22.321], [1.439, 6.35, 16.368], [6.715, 6.31, 19.7], [1.2, 2.881, 21.858], [3.918, 2.888, 22.041], [9.337, 8.03, 18.67], [4.05, 1.218, 18.466], [10.151, 6.347, 15.247], [5.033, 8.14, 22.318], [5.035, 1.139, 22.32], [2.477, 2.381, 17.882], [1.159, 8.138, 23.817], [8.841, 4.634, 23.858], [6.436, 9.224, 15.189], [10.288, 8.137, 22.342], [7.987, 4.615, 19.96], [0.074, 0.96, 20.149], [4.994, 1.702, 15.817], [1.159, 1.138, 23.817], [8.845, 1.133, 23.859], [2.589, 4.535, 19.826], [9.173, 6.386, 22.048], [3.602, 4.638, 23.855], [5.577, 6.759, 18.013], [1.5, 0.098, 12.971], [7.828, 8.078, 20.068], [8.228, 9.733, 18.339], [6.687, 2.49, 16.492], [3.003, 5.71, 15.304], [8.988, 7.643, 14.64], [2.522, 2.636, 15.182], [9.916, 10.139, 11.592], [10.326, 2.794, 18.401], [5.15, 8.141, 14.176], [8.924, 2.436, 14.231], [1.277, 8.375, 16.124], [5.445, 2.651, 18.099], [0.281, 9.691, 18.268], [7.297, 3.107, 14.944], [7.812, 0.998, 16.571], [1.596, 10.005, 16.633], [4.282, 7.884, 16.021], [2.923, 9.907, 18.101], [2.94, 0.105, 15.562], [1.155, 2.792, 16.375], [7.777, 3.47, 17.72], [7.154, 9.771, 16.645], [4.74, 5.974, 16.126]]}, "structure_after_r2SCAN": {"cell_angstrom": [10.5, 10.5, 29.0], "elements": "Si Si Si O O Si O Si O O O O O Si O Si O Si O O O Si O O Si O O O O O Si Si Si O Si Si O Si O O O O Si O Si O O O O O Si Si O O O Si Si O O O Si O O Si O O O O O O O O Hf O O O Hf O O O O O O O O O O O Hf Hf O O O O Hf O Hf Hf Hf Hf Hf O O O O Hf O Hf O Hf Hf O O O O Hf O O Hf O Hf Hf Hf O O Hf Hf O Hf Hf O O O O Hf O O O O O O O O O O O O Ti O Te O O O Ti Ti O O O O O Ti O O O Ti O Ti Te", "tags": "100000100111101010100010000011111100110000011010001111111110111101101000122212212212222111111221112121211212122211211122211221112212212111221221111111111111111111111111", "positions_angstrom": [[4.453, 5.843, 11.735], [4.351, 6.326, 8.723], [2.448, 8.462, 7.875], [2.838, 4.144, 6.034], [7.627, 9.33, 5.177], [5.653, 1.527, 7.624], [5.114, 0.807, 8.942], [7.677, 0.293, 5.871], [6.146, 0.677, 6.305], [0.723, 4.537, 12.348], [7.038, 7.593, 11.926], [3.923, 6.361, 10.283], [4.482, 7.022, 12.839], [7.079, 5.138, 5.977], [7.577, 9.947, 10.994], [1.261, 4.443, 6.284], [2.037, 4.176, 10.15], [0.442, 7.311, 6.225], [5.172, 9.118, 10.351], [1.574, 8.473, 6.491], [0.241, 3.421, 5.483], [9.214, 2.897, 5.8], [8.64, 5.354, 12.073], [8.537, 1.519, 5.14], [8.112, 7.9, 5.807], [5.745, 7.101, 8.565], [7.882, 7.853, 7.428], [10.353, 6.924, 7.676], [9.912, 3.924, 10.137], [9.708, 0.322, 13.889], [0.07, 7.592, 9.146], [9.066, 10.039, 10.352], [7.385, 6.099, 11.353], [0.385, 6.24, 9.974], [7.291, 6.694, 8.417], [4.309, 4.074, 6.713], [5.693, 9.394, 12.949], [6.331, 9.061, 11.511], [3.362, 9.729, 8.222], [4.557, 2.524, 7.025], [8.149, 4.062, 5.415], [8.451, 0.153, 7.289], [8.473, 1.536, 8.157], [9.4, 8.625, 9.589], [4.18, 10.189, 9.593], [7.405, 5.312, 7.569], [1.426, 8.46, 9.128], [3.285, 7.091, 7.789], [7.002, 2.208, 8.227], [9.685, 7.836, 5.372], [4.168, 1.155, 14.762], [9.738, 4.163, 11.747], [7.921, 6.37, 9.844], [3.473, 4.661, 12.257], [10.706, 8.431, 13.516], [10.727, 9.987, 12.969], [2.855, 0.913, 12.199], [9.096, 0.946, 9.538], [0.991, 0.562, 16.379], [4.376, 4.826, 8.147], [2.129, 3.932, 11.746], [5.988, 5.284, 11.457], [2.162, 2.354, 12.014], [0.681, 4.705, 9.451], [0.984, 4.418, 7.904], [3.218, 0.298, 10.742], [4.175, 1.097, 13.129], [9.368, 2.627, 7.397], [9.258, 2.802, 12.447], [7.318, 6.586, 5.242], [1.026, 5.926, 5.647], [5.529, 4.662, 5.787], [2.29, 9.427, 19.651], [4.685, 5.987, 21.827], [7.172, 0.74, 23.586], [4.685, 9.486, 21.829], [7.399, 2.674, 19.48], [7.214, 5.987, 21.629], [1.967, 5.983, 21.65], [6.199, 4.292, 19.984], [7.171, 4.238, 23.584], [4.372, 0.733, 23.647], [6.017, 0.625, 19.926], [9.612, 7.735, 23.65], [1.926, 4.233, 23.606], [7.172, 7.743, 23.579], [9.941, 2.48, 21.835], [8.565, 0.903, 19.418], [7.449, 9.538, 19.573], [4.842, 7.744, 18.201], [10.692, 2.712, 15.013], [0.823, 4.296, 19.904], [6.03, 7.864, 19.906], [7.214, 9.494, 21.625], [3.224, 5.984, 23.23], [6.464, 6.161, 14.397], [2.382, 5.869, 19.537], [10.101, 4.315, 18.223], [11.059, 0.732, 22.13], [10.225, 0.535, 18.207], [8.465, 9.485, 23.214], [3.412, 7.711, 19.735], [1.968, 9.485, 21.649], [1.421, 4.161, 16.76], [3.515, 6.22, 17.718], [3.223, 2.482, 23.23], [9.411, 8.164, 16.123], [11.056, 4.232, 22.132], [8.938, 5.987, 17.977], [8.464, 5.984, 23.217], [3.223, 9.484, 23.23], [9.941, 9.483, 21.833], [0.825, 7.759, 20.052], [3.389, 0.739, 19.838], [7.216, 2.483, 21.627], [2.207, 2.521, 19.499], [0.953, 6.166, 18.026], [6.33, 9.48, 17.74], [8.464, 2.481, 23.216], [4.372, 7.734, 23.646], [5.803, 4.236, 22.11], [2.093, 5.994, 16.167], [7.438, 5.921, 19.484], [1.969, 2.478, 21.648], [4.687, 2.485, 21.831], [10.04, 7.654, 18.454], [4.706, 0.825, 18.271], [10.829, 6.032, 15.022], [5.802, 7.738, 22.108], [5.804, 0.736, 22.11], [3.106, 1.956, 17.69], [1.928, 7.735, 23.607], [9.61, 4.231, 23.648], [7.157, 8.77, 14.928], [11.057, 7.734, 22.132], [8.716, 4.226, 19.76], [0.805, 0.577, 19.935], [5.527, 1.376, 15.622], [1.928, 0.736, 23.607], [9.614, 0.731, 23.648], [3.311, 4.134, 19.609], [9.942, 5.984, 21.838], [4.371, 4.236, 23.645], [6.269, 6.339, 17.829], [1.773, -0.032, 12.973], [8.56, 7.699, 19.843], [8.915, 9.368, 18.096], [7.232, 2.148, 16.353], [3.662, 5.328, 15.128], [9.557, 7.232, 14.461], [3.045, 2.31, 15.069], [10.228, 10.106, 11.452], [11.015, 2.394, 18.151], [5.624, 7.876, 14.057], [9.32, 2.111, 14.121], [1.944, 8.009, 15.889], [6.075, 2.283, 17.943], [0.983, 9.299, 18.071], [7.78, 2.894, 14.843], [8.339, 0.653, 16.325], [2.252, 9.634, 16.413], [4.952, 7.507, 15.906], [3.616, 9.518, 17.871], [3.564, -0.267, 15.294], [1.653, 2.411, 16.203], [8.424, 3.079, 17.548], [7.814, 9.389, 16.408], [5.402, 5.557, 15.883]]}, "run_times": ["melt and quench of 2 cells with the learned potential PET-MAD, 64 runs (168 atoms): 2,744 to 5,994 s each on 4 vCPUs (AMD EPYC, Intel Xeon).", "r²SCAN relaxation, 128 runs (168 atoms): 97 to 1,153 s each on 16 vCPUs (AMD EPYC, Intel Xeon).", "HSE06 single point, 4 runs (168 atoms): 422 to 689 s each on 16 vCPUs (AMD EPYC, Intel Xeon)."]}